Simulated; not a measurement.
{"formula": "CaScRh2", "space_group": "P4/mmm", "property": "Bader charges", "method": {"name": "r²SCAN, with Bader's analysis of the density", "program": "our DFT code", "known_error": "In our tests on over 100 crystals, our DFT code's and VASP's mean charges of an element differed by 0.01 e in the median, and by about 0.3 e at most, in perchlorates, where our DFT code's match a calculation with all the electrons."}, "notes": ["A Bader charge is not an oxidation state: in a salt it's usually smaller, and in an alloy it also counts how the atoms share the space.", "Our own script averages the atoms' charges, and gives any maximum of the density on a bond between two like atoms of a non-metal or metalloid to those atoms.", "Electrons between the atoms, as in an electride, count as an atom's unless the density has a maximum there."], "structure": {"cell": {"a": 3.255, "c": 6.808}, "sites": [["Ca", "1a", 0, 0, 0], ["Sc", "1b", 0, 0, 0.5], ["Rh", "2h", 0.5, 0.5, 0.2799]], "relaxed_in": "r²SCAN", "starting_structure": "a calculated one from the Alexandria database"}, "values": {"mean_charges_e": {"Ca": 1.26, "Sc": 1.56, "Rh": -1.41}, "mean_basin_volumes_Å3": {"Ca": 12.7, "Sc": 10.1, "Rh": 24.7}}, "ground_state": {"method": "r²SCAN", "program": "our DFT code", "energy_above_hull_meV_per_atom": 20, "magnetic_order": "none"}, "run_times": {"this_property": ["Our DFT code, r²SCAN single point with Bader charges (4 atoms, 2,800 k-points): 13 s on 4 vCPUs (AMD EPYC)."]}}